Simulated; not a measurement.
{"material": "Pca2₁ HfO₂(100) on Fm-3m Ni(100)", "what": "A dielectric film's permittivity, and the inverse capacitance of its ideal interface, calculated in r²SCAN+rVV10", "check_against_measurements": "The interface capacitance from this method failed its check against measurements, so it is only an ideal, abrupt interface's and shouldn't be taken for a real device's. On six measured capacitors it did worse than guessing, being about 60 m²/F too low for two of amorphous Al₂O₃, for which sapphire stood in, and from 7 too low to 9 too high for the others. The permittivities were far better than guessing, but also missed the bars that were set beforehand: the static one through a few crystals with soft modes, and the electronic one narrowly.", "cell": {"method": "Both lattices are from r²SCAN+rVV10 in VASP, and the electrode is strained to fit the film. This is the pair's smallest fit, whose faces needn't be those that would grow. The learned potential PET-MAD, with D3's dispersion, relaxed 32 placings and chose the endings and how the two lie. The potential has no spin, so it held the electrode rigid, with stand-ins for any Fe or Co. r²SCAN+rVV10 in our DFT code then relaxed the stack to 0.01 eV/Å, within any symmetry that it nearly had, and with the electrode's last 3 Å held where that potential left it. In DFT the electrode started as a ferromagnet. It wasn't searched for unstable modes, and nothing tests whether the two would react.", "film": {"bulk_lattice_lengths_A": [5.223, 5.015, 5.037], "atoms": 54, "thickness_between_outer_atoms_A": 23.1, "plane_at_the_interface_before_relaxing": "1 O"}, "electrode": {"bulk_lattice_lengths_A": [3.469, 3.469, 3.469], "atoms": 24, "thickness_between_outer_atoms_A": 8.5, "plane_at_the_interface_before_relaxing": "4 Ni", "strain_in_the_plane": "+2.7% and +2.2%"}, "shortest_distance_across": "1.97 Å, from the electrode's Ni to the film's O"}, "definitions": "The permittivity is along the film's normal. For a film of thickness t, 1/C per area is t/(ε ε₀) plus this one interface's inverse capacitance, and a capacitor's other interface adds its own. t counts from where the film would begin if all its atoms had the density of its middle, and each Å by which that plane is moved into the film adds 11.29/ε m²/F. A negative value only means that the film acts thinner than t. The added oxide thickness is the same quantity in Å of SiO₂. The electrode's imperfect screening is included. A small part of that, the Fermi level's rise within its bands, was worked out from its levels outside the program. Here t counts from 1.12 Å above the electrode's highest atom. Our DFT code's own output counts t from the input's dielectric_boundary, midway between the two sides, and lacks that small part, so it prints another value.", "with_relaxed_ions": {"method": "r²SCAN+rVV10, on 5×5 k-points with 0.15 eV of Gaussian smearing. A charged sheet over the film draws in 3×10¹² electrons per cm², and the values come from a straight line through the potential's change in the film. The ions relax in its field, at 0 K, with the film free along its normal and in shear but clamped in its plane. Constant forces cancel those that the first relaxation left.", "program": "Our DFT code (PAW, 500 eV)", "known_error": "The permittivity was a median of 4% from measurements at room temperature, on 39 crystals, but four of the five measured above 30 came out 18 to 110% too high. The inverse capacitance failed its check, and in trials on about 40 stacks a thicker film, a tighter relaxation or an electrode's finer k-mesh moved it by up to 0.8 m²/F, but for one that then fell into another structure.", "moment_of_the_cell_bohr_magnetons": 17.9, "errors_from_the_lines_bend_and_any_leak_alone": {"permittivity": 0.1, "inverse_capacitance_m2_per_F": 0.04}, "static_permittivity": 18.5, "inverse_interface_capacitance_m2_per_F": 0.9, "added_oxide_thickness_A": 0.3}, "with_frozen_ions": {"method": "r²SCAN+rVV10, on 5×5 k-points with 0.15 eV of Gaussian smearing. A charged sheet over the film draws in 3×10¹² electrons per cm², and the values come from a straight line through the potential's change in the film. The ions are frozen.", "program": "Our DFT code (PAW, 500 eV)", "known_error": "The permittivity was 5% too high on average, against 36 measured crystals. This inverse capacitance wasn't compared with measurements. A k-mesh twice as fine moved it by up to 0.3 m²/F on ten electrodes. VASP repeated it within 0.5 on five of the six stacks that had a value in both codes.", "moment_of_the_cell_bohr_magnetons": 17.9, "errors_from_the_lines_bend_and_any_leak_alone": {"permittivity": 0.02, "inverse_capacitance_m2_per_F": 0.1}, "electronic_permittivity": 4.63, "inverse_interface_capacitance_m2_per_F": -0.3, "added_oxide_thickness_A": -0.1}, "bulk_crystal": {"method": "The dielectric response of the film's bulk crystal in r²SCAN+rVV10, along the film's normal, at 0 K and in a fixed cell", "program": "our DFT code", "known_error": "Against measurements, the electronic value was 5% too high on average (41 crystals). The static one was a median of 5% off (43), but up to 60% too high where a mode is soft, and over three times too high in rutile.", "pressure_at_this_lattice_GPa": 0.8, "static_permittivity": 18.5, "electronic_permittivity": 4.67}, "structure": {"about": "As relaxed above. The first 54 atoms are the film's.", "cell_in_the_plane_A": [[5.015, 0.0], [0.0, 5.037]], "symbols": "O O Hf Hf O O O O Hf Hf O O O O Hf Hf O O O O Hf Hf O O O O Hf Hf O O O O Hf Hf O O O O Hf Hf O O O O Hf Hf O O O O Hf Hf O O Ni Ni Ni Ni Ni Ni Ni Ni Ni Ni Ni Ni Ni Ni Ni Ni Ni Ni Ni Ni Ni Ni Ni Ni", "positions_A": "0.03 3.86 39.00; 2.48 1.17 38.81; 1.21 2.58 38.07; 3.80 5.03 37.89; 2.73 3.48 37.19; 0.10 1.32 36.96; 0.12 3.82 36.41; 2.76 0.88 36.08; 3.82 2.56 35.48; 1.19 5.06 35.17; 2.19 3.33 34.58; 4.85 1.30 34.19; 4.83 3.81 33.85; 2.18 0.78 33.40; 1.17 2.56 32.85; 3.84 0.03 32.52; 2.84 3.28 31.97; 0.18 1.29 31.50; 0.19 3.80 31.26; 2.85 0.74 30.76; 3.84 2.55 30.23; 1.17 0.03 29.89; 2.15 3.25 29.36; 4.82 1.29 28.85; 4.81 3.81 28.65; 2.15 0.73 28.13; 1.16 2.55 27.61; 3.84 0.03 27.27; 2.86 3.25 26.74; 0.19 1.29 26.23; 0.19 3.81 26.03; 2.86 0.73 25.52; 3.84 2.55 24.98; 1.16 0.03 24.65; 2.15 3.26 24.12; 4.81 1.29 23.61; 4.82 3.81 23.39; 2.16 0.75 22.90; 1.16 2.54 22.36; 3.84 0.04 22.03; 2.83 3.28 21.48; 0.18 1.28 21.02; 0.18 3.80 20.73; 2.82 0.79 20.29; 3.83 2.54 19.72; 1.18 0.03 19.41; 2.25 3.36 18.78; 4.85 1.27 18.45; 4.87 3.79 18.03; 2.20 0.87 17.68; 1.17 2.50 17.04; 3.78 5.04 16.85; 2.60 3.57 16.07; -0.03 1.30 15.90; 0.04 2.44 6.00; 3.80 3.69 7.69; 0.03 2.43 9.39; 3.80 3.69 11.07; 0.05 2.46 12.76; 3.84 3.69 14.47; 2.54 2.44 6.00; 1.29 3.69 7.69; 2.54 2.44 9.39; 1.29 3.70 11.06; 2.53 2.44 12.75; 1.28 3.72 14.51; 0.04 4.95 6.00; 3.80 1.18 7.69; 0.03 4.96 9.39; 3.80 1.18 11.08; 0.04 4.91 12.77; 3.74 1.16 14.38; 2.54 4.95 6.00; 1.29 1.18 7.69; 2.54 4.95 9.39; 1.29 1.17 11.07; 2.54 4.96 12.76; 1.31 1.17 14.43"}, "run_times": ["structure search with the learned potential PET-MAD and D3 (78 atoms): 119 s on 16 vCPUs (Intel Xeon).", "r²SCAN+rVV10 relaxation of the stack in our DFT code (78 atoms): 1,385 s on 16 vCPUs (AMD EPYC).", "r²SCAN+rVV10 gating of the stack with frozen ions in our DFT code (78 atoms): 1,411 s on 32 vCPUs (AMD EPYC).", "r²SCAN+rVV10 gating of the stack with relaxed ions in our DFT code (78 atoms): 1,701 s on 60 vCPUs (AMD EPYC).", "r²SCAN+rVV10 dielectric response of the bulk crystal in our DFT code (12 atoms): 57 s on 16 vCPUs (AMD EPYC)."]}